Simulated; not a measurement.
{"material": "AlN with La on 16.7% of the cation sites, as a (0001) film at -3% biaxial strain", "series": ["AlN with 8 X on cation sites, in a cell of 48 formula units, as a film at -3% strain: the element X changes", "AlN with n La on cation sites, in a cell of 48 formula units, as a film at -3% strain: the number n changes", "AlN with 8 La on cation sites, in a cell of 48 formula units, as a film: the strain changes", "Wurtzites with 8 La on cation sites, in a cell of 48 formula units, as a film at -3% strain: the host changes"], "method": "Plane-wave PAW DFT in our DFT code, with static nuclei, in a neutral periodic cell of 48 formula units, Al40La8N48. Structures were searched with the learned potential PET-MAD, which also proposed the steps, and relaxed on r²SCAN+rVV10's forces at the k-point (¼, ¼, ¼). Values in r²SCAN, PBEsol and LDA are each relaxed again in that functional, on its own lattice, and HSE06's are single points on the r²SCAN+rVV10 structures. Energies, gaps and charges are taken on four k-points that include Γ, after a search for lower electronic states, which also tries spin in the main method, and in the others if the gap is narrow. A gap is between the last filled and the first empty level there, a defect's included. The smooth cutoff is centred at 570 eV, or 510 eV in HSE06. The film is a bulk cell with no surfaces, whose plane is held at this strain from the same composition's stress-free wurtzite phase (positive is tensile). Its height is free. The cations are in one fixed quasi-random arrangement. Coordinations are Hoppe's effective ones, with their weighted bond lengths. The dopants' and vacancies' sites aren't searched again in the reversed state, so it can differ in energy. Uniform reversal is a climbing elastic band on which the columns of atoms along c are held in step. The atoms are otherwise free. A barrier is its top over the starting state. That top wasn't tested for a second unstable direction, so a lower way may lie beside it. The polarisation is half the charge that a reversal moves along c, by Berry phases. Those phases, and the images' and the reversed state's energies, are at (¼, ¼, ¼). The steepest slope is the field along c at which the band's own path would run downhill throughout. Nothing is relaxed in a field, so it only estimates the intrinsic coercive field. Real films switch by nuclei and moving walls, at lower fields. The free path holds no atoms, and its barrier depends on the cell's size. It was searched with PET-MAD, on which its way between the saddles rests. The other methods have only the saddle that is highest in the main one.", "known_errors": ["The checks against measurements give mean differences, for r²SCAN+rVV10 unless another method is named. Our marks were set beforehand. A value's is in brackets, and changes between compositions or stresses have to be within 50% of their size, with 80% going the right way.", "The polarisation, against the remanent one of AlScN, AlBN, AlYN, AlGdN, GaScN and ZnMgO films: 7% off on 15 values (mark 10%); the changes are 37% off; 6 of 6 go the right way. This met our marks.", "The steepest slope of a uniform reversal's energy against its polarisation, in stress-free cells, against alloy films' coercive fields: 4.0 times as large on 9 values (mark 50%). This missed our marks. In clamped AlScN it's 6 times. Films switch by nuclei and moving walls.", "That slope's relative changes, against those of coercive fields: the changes are 39% off; 12 of 14 go the right way. This met our marks.", "Barriers have no measured values. Other dopants weren't checked, nor the effects of vacancies.", "VASP's r²SCAN+rVV10 differs by 1% on 6 barriers (of 228 meV per formula unit on average).", "In undoped crystals, on 24 barriers (of 409 meV per formula unit on average), the differences from the RPA are 3% for r²SCAN+rVV10, 4% for r²SCAN, 8% for PBEsol, 4% for LDA and 2% for HSE06.", "The free path is searched twice, the second time harder, and the lower sound one is kept. ", "Our DFT code warns that the Berry phases' mesh is coarse, but 2×2×4 k-points changed 7 polarisations by 0.2% at most.", "Another quasi-random arrangement of the dopants changed 12 uniform barriers by 4% on average, and 19 meV per formula unit at most."], "starting_state": {"r²SCAN+rVV10": {"a_A": 3.148, "c_A": 5.297, "c_over_a": 1.683, "mean_u": 0.3737, "least_and_most_buckling_of_a_column_A": [0.15, 0.87], "volume_per_cation_site_A3": 22.73, "by_element": {"Al": {"coordination": 3.9, "bond_A": 1.89, "bader_charge_e": 2.49}, "La": {"coordination": 4.0, "bond_A": 2.312, "bader_charge_e": 1.79}, "N": {"coordination": 3.5, "bond_A": 1.898, "bader_charge_e": -2.37}}, "mean_stress_in_the_plane_GPa": -11.5}, "gap_eV": {"r²SCAN+rVV10": 2.81, "HSE06": 3.62}}, "uniform_reversal": {"by the layered hexagonal structure": {"motion": "Each buckled layer flattens, and buckles the other way.", "barrier_meV_per_formula_unit": {"r²SCAN+rVV10": 498.7, "r²SCAN": 482.9, "PBEsol": 480.4, "LDA": 499.5, "HSE06": 491.8}, "polarisation_uC_per_cm2": {"r²SCAN+rVV10": 136.1, "r²SCAN": 135.4, "PBEsol": 135.6, "LDA": 138.1}, "reversed_state's_energy_meV_per_formula_unit": {"r²SCAN+rVV10": 10.4, "r²SCAN": 10.7, "PBEsol": 9.9, "LDA": 9.9}, "no_field": "In r²SCAN+rVV10, r²SCAN, PBEsol and LDA the band takes another way, or is too irregular for one.", "r²SCAN+rVV10": {"anions'_mean_travel_against_the_cations_A": 1.337, "effective_charge_of_an_anion_over_that_travel_e": -2.89, "images": {"charge_switched_uC_per_cm2": [0.0, 1.4, 7.3, 24.1, 45.8, 67.6, 86.3, 100.1, 122.7, 136.0, 145.0, 153.0, 158.6, 160.3, 160.2, 160.5, 168.0, 185.6, 195.5, 208.0, 224.5, 244.2, 262.2, 271.7, 272.9, 272.4, 272.2], "energy_meV_per_formula_unit": [0.0, 13.3, 72.8, 206.5, 354.8, 453.6, 492.3, 498.8, 493.1, 491.0, 481.2, 458.2, 433.5, 421.0, 421.1, 410.5, 390.5, 399.6, 396.0, 379.7, 337.5, 255.8, 156.3, 82.8, 42.5, 18.9, 10.4], "largest_force_left_eV_per_A": 0.07}}, "top": {"r²SCAN+rVV10": {"a_A": 3.148, "c_A": 5.704, "c_over_a": 1.812, "mean_u": 0.4642, "least_and_most_buckling_of_a_column_A": [0.01, 0.27], "volume_per_cation_site_A3": 24.48, "by_element": {"Al": {"coordination": 3.4, "bond_A": 1.832, "bader_charge_e": 2.47}, "La": {"coordination": 3.8, "bond_A": 2.321, "bader_charge_e": 1.8}, "N": {"coordination": 2.9, "bond_A": 1.835, "bader_charge_e": -2.36}}, "mean_stress_in_the_plane_GPa": -13.2}, "gap_eV": {"r²SCAN+rVV10": 1.54, "HSE06": 2.22}}}}, "lowest_free_path_found": {"search": "PET-MAD relaxed 10 paths, towards 1 reversed state. The one that was kept, by its r²SCAN+rVV10 top, began as the route by the layered hexagonal structure, taken by single columns. It has 12 high summits in PET-MAD, of which r²SCAN+rVV10 refined 1.", "barrier_meV_per_formula_unit": {"r²SCAN+rVV10": 52.5, "r²SCAN": 49.2, "PBEsol": 52.1, "LDA": 53.9, "HSE06": 49.6}, "PET-MAD": {"deepest_well_on_the_way_under_both_polar_states_meV_per_formula_unit": 25}, "r²SCAN+rVV10": {"barrier_eV_per_cell": 2.52, "barrier_over_the_lowest_uniform_one": 0.11, "columns_at_the_top": {"under a fifth of the way": 1, "on their way": 2, "over four fifths of the way": 21}}, "top": {"r²SCAN+rVV10": {"a_A": 3.148, "c_A": 5.363, "c_over_a": 1.704, "mean_u": 0.6047, "least_and_most_buckling_of_a_column_A": [-0.93, 0.75], "volume_per_cation_site_A3": 23.01, "by_element": {"Al": {"coordination": 3.9, "bond_A": 1.882, "bader_charge_e": 2.49}, "La": {"coordination": 4.1, "bond_A": 2.333, "bader_charge_e": 1.8}, "N": {"coordination": 3.4, "bond_A": 1.888, "bader_charge_e": -2.37}}, "mean_stress_in_the_plane_GPa": -12.0}, "gap_eV": {"r²SCAN+rVV10": 2.7, "HSE06": 3.5}}}, "changes": {"from": "AlN with La on 16.7% of the cation sites, as a (0001) film at 0% biaxial strain", "the barrier to uniform reversal by the layered hexagonal structure, in meV per formula unit": {"r²SCAN+rVV10": 62.5, "r²SCAN": 54.3, "PBEsol": 70.0, "LDA": 75.1, "HSE06": 60.3, "methods_agree_on_the_sign": "yes"}, "the barrier on the lowest free path found, in meV per formula unit": {"r²SCAN+rVV10": 8.2, "r²SCAN": 8.7, "PBEsol": 7.4, "LDA": 7.3, "HSE06": 9.2, "methods_agree_on_the_sign": "yes"}, "the polarisation that reverses by the layered hexagonal structure, in μC/cm²": {"r²SCAN+rVV10": 13.8, "r²SCAN": 13.5, "PBEsol": 14.5, "LDA": 15.0, "methods_agree_on_the_sign": "yes"}}, "r²SCAN+rVV10_structure_at_the_top_by_the_layered_hexagonal_structure": {"cell_A": [[9.444, 0.0, 0.0], [0.0, 10.905, 0.0], [0.0, 0.0, 11.408]], "fractional_positions": {"Al": "0.9985 0.9999 0.9310; 0.1652 0.2434 0.9185; 0.9884 0.1690 0.2341; 0.1679 0.4094 0.1533; 0.0008 0.9916 0.5313; 0.1441 0.2573 0.5269; 0.9879 0.1627 0.7336; 0.1675 0.4148 0.7535; 0.0017 0.4950 0.9185; 0.1643 0.7558 0.9510; 0.0029 0.6894 0.1849; 0.1393 0.9377 0.1777; 0.0075 0.4973 0.5473; 0.1528 0.7379 0.4580; 0.9912 0.6696 0.7572; 0.1661 0.9262 0.7561; 0.3397 0.0050 0.9571; 0.5075 0.2453 0.9469; 0.3198 0.1759 0.2125; 0.5255 0.3837 0.1754; 0.5026 0.2596 0.5162; 0.3338 0.1571 0.7322; 0.3422 0.4980 0.9796; 0.4989 0.7591 0.9624; 0.4856 0.9377 0.2286; 0.5078 0.7382 0.4715; 0.5108 0.9222 0.7547; 0.8367 0.2523 0.9647; 0.6616 0.1687 0.3027; 0.6642 0.9868 0.4816; 0.8350 0.2462 0.5321; 0.6643 0.1543 0.6942; 0.8303 0.4157 0.7162; 0.6844 0.4950 0.9828; 0.8406 0.7428 0.9666; 0.8462 0.9190 0.3007; 0.6667 0.4989 0.4979; 0.8402 0.7358 0.5148; 0.6866 0.6773 0.7563; 0.8290 0.9107 0.6884", "La": "0.3281 0.0085 0.4750; 0.4934 0.4366 0.7467; 0.3160 0.6796 0.1964; 0.3077 0.4464 0.3871; 0.3285 0.6979 0.6695; 0.6854 0.9923 0.0486; 0.8761 0.4390 0.3028; 0.6518 0.6704 0.2191", "N": "0.9762 0.0080 0.2161; 0.1491 0.2490 0.1841; 0.9957 0.1547 0.5137; 0.0892 0.3922 0.4452; 0.9969 0.9961 0.7073; 0.1619 0.2457 0.7246; 0.9939 0.1652 0.9183; 0.1776 0.4138 0.9234; 0.0637 0.5360 0.1972; 0.1321 0.7864 0.1164; 0.9999 0.6467 0.4799; 0.1338 0.8968 0.4664; 0.0014 0.4971 0.7285; 0.1405 0.7657 0.7497; 0.9967 0.6596 0.9253; 0.1721 0.9331 0.9282; 0.3123 0.0093 0.2070; 0.4988 0.2285 0.2291; 0.3210 0.2237 0.4808; 0.5390 0.4031 0.4380; 0.3323 0.9926 0.7032; 0.4976 0.2322 0.6903; 0.3378 0.1692 0.9244; 0.5061 0.4107 0.9532; 0.3506 0.4622 0.1621; 0.4977 0.8126 0.1302; 0.3347 0.6841 0.4136; 0.5167 0.8899 0.5157; 0.2900 0.4961 0.6695; 0.5265 0.7543 0.7562; 0.3330 0.6619 0.9515; 0.4972 0.9266 0.9241; 0.6553 0.9918 0.2979; 0.8232 0.2420 0.2528; 0.6641 0.1611 0.4884; 0.8261 0.4203 0.5386; 0.6727 0.9955 0.7069; 0.8241 0.2465 0.7026; 0.6722 0.1782 0.9680; 0.8511 0.4111 0.9551; 0.6784 0.4769 0.1592; 0.8581 0.7609 0.2522; 0.6741 0.6578 0.4655; 0.8366 0.9084 0.4916; 0.7047 0.5189 0.7770; 0.8393 0.7446 0.6869; 0.6726 0.6701 0.9811; 0.8589 0.9010 0.9573"}}, "run_times": ["one route's r²SCAN+rVV10 relaxations and elastic bands in our DFT code, with starts and steps from PET-MAD (96 atoms): 3,904 s on 8 vCPUs (Intel Xeon).", "a search for paths with PET-MAD, and its r²SCAN+rVV10 saddles in our DFT code, 2 runs (96 atoms): 2,497 to 5,094 s each on 16 vCPUs (Intel Xeon).", "r²SCAN+rVV10 single points in our DFT code, with a search for lower electronic states and Bader charges (96 atoms): 512 s on 8 vCPUs (Intel Xeon).", "the phases, bands and saddle relaxed again in r²SCAN, in our DFT code, with steps from PET-MAD (96 atoms): 1,843 s on 8 vCPUs (Intel Xeon).", "r²SCAN single points in our DFT code, with a search for lower electronic states (96 atoms): 72 s on 8 vCPUs (Intel Xeon).", "the phases, bands and saddle relaxed again in PBEsol, in our DFT code, with steps from PET-MAD (96 atoms): 1,827 s on 8 vCPUs (AMD EPYC).", "PBEsol single points in our DFT code, with a search for lower electronic states (96 atoms): 84 s on 8 vCPUs (Intel Xeon).", "the phases, bands and saddle relaxed again in LDA, in our DFT code, with steps from PET-MAD (96 atoms): 1,106 s on 8 vCPUs (AMD EPYC).", "LDA single points in our DFT code, with a search for lower electronic states (96 atoms): 172 s on 8 vCPUs (Intel Xeon).", "HSE06 single points in our DFT code, with a search for lower electronic states (96 atoms): 525 s on 16 vCPUs (Intel Xeon 6975P-C).", "r²SCAN+rVV10 single points in our DFT code, with a search for lower electronic states and Berry phases (96 atoms): 459 s on 8 vCPUs (Intel Xeon).", "r²SCAN single points in our DFT code, with a search for lower electronic states and Berry phases (96 atoms): 448 s on 8 vCPUs (Intel Xeon).", "PBEsol single points in our DFT code, with a search for lower electronic states and Berry phases (96 atoms): 964 s on 8 vCPUs (Intel Xeon).", "LDA single points in our DFT code, with a search for lower electronic states and Berry phases (96 atoms): 433 s on 8 vCPUs (Intel Xeon)."]}